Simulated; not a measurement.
{"formula": "AgPO3", "space_group": "P2_1/c", "property": "surface energy and band edges", "of": {"face": "(0 0 1)", "termination": "Ag, with O at 0.10 Å beneath it as cut"}, "method": {"name": "r²SCAN on a slab, with HSE06 for the band edges that are marked so", "program": "dft", "known_error": "In our tests on ten faces, ionisation energies were on average 0.4 eV off in HSE06 and 0.8 in r²SCAN, and up to 1.1 and 1.7 too low (MgO), and seven faces' affinities 0.3 and 0.4 eV off on average, and up to 0.9 and 1.2; the surface energy is untested."}, "notes": ["The band edges are the crystal's own, and leave out the face's states in the gap.", "The slab is bare and stoichiometric. A learned potential (PET-OMat) chose its cut and starting positions, from which r²SCAN relaxed it, with its middle held. A reconstruction may have been missed.", "The remaining notes are on the crystal's structure and ground state.", "r²SCAN puts Cu's and Ag's filled d levels too high, so such a compound's gap is typically 0.8 to 1.5 eV too narrow, and can close."], "structure": {"cell": {"a": 7.348, "b": 5.972, "c": 13.643, "beta": 118.53}, "sites": [["Ag", "4e", 0.0068, 0.1737, 0.1208], ["Ag", "4e", 0.2323, 0.0869, 0.4644], ["P", "4e", 0.242, 0.696, 0.2284], ["P", "4e", 0.435, 0.6065, 0.6115], ["O", "4e", 0.1166, 0.6379, 0.7525], ["O", "4e", 0.1339, 0.5512, 0.1267], ["O", "4e", 0.2449, 0.0323, 0.0443], ["O", "4e", 0.3617, 0.5461, 0.3376], ["O", "4e", 0.4341, 0.6829, 0.7246], ["O", "4e", 0.4777, 0.7, 0.0569]], "relaxed_in": "r²SCAN", "starting_structure": "a measured one from the Crystallography Open Database", "slab": {"atoms": 80, "thickness_A": 24.0, "surface_cell": {"a": 5.97, "b": 7.35, "gamma": 90.0}}}, "values": {"surface_energy_J_per_m2": 0.34, "ionisation_energy_eV": 6.98, "electron_affinity_eV": 4.52, "ionisation_energy_hse06_eV": 7.91, "electron_affinity_hse06_eV": 4.09, "gap_at_face_eV": 2.34, "filled_surface_states_above_valence_top_eV": 0.12, "tensile_surface_stress_averaged_over_directions_N_per_m": -0.1, "outer_atoms_move_out_from_slab_middle_A": {"Ag": -0.59}}, "ground_state": {"method": "r²SCAN", "program": "dft", "energy_above_hull_meV_per_atom": 0, "magnetic_order": "none"}, "notes_on_the_results": {"notes": ["The cut breaks 13.7 Ag–O (2.37 to 2.50 Å) bonds per nm², besides 4.6 Ag–O (2.76 Å) contacts, for the two new faces together."]}, "run_times": {"this_property": ["The learned potential PET-OMat, first guess at the structure, which DFT may not use (40 atoms): 22 s on 4 vCPUs (AMD EPYC).", "The learned potential PET-OMat, screening and relaxations of candidate slabs, 4 runs: from 3.9 min (at most 128 atoms, 1 face) to 23 min (at most 128 atoms, 13 faces) on 16 vCPUs (AMD EPYC), summing to 46 min.", "r²SCAN relaxation in a fixed cell, 6 runs (cell with vacuum): from 24 s (40 atoms, 9 k-points, 8 steps) to 3.4 min (120 atoms, 6 k-points, 9 steps) on 16 vCPUs (AMD EPYC), summing to 7.8 min.", "r²SCAN single point, 12 runs: from 10 s (40 atoms, 6 k-points, cell with vacuum) to 79 s (120 atoms, 8 k-points, cell with vacuum) on 16 vCPUs (AMD EPYC), summing to 5.6 min.", "r²SCAN single point with band energies, 3 runs (cell with vacuum): from 69 s (80 atoms, 12 k-points, bands at 29 k-points) to 2.0 min (120 atoms, 8 k-points, bands at 22 k-points) on 16 vCPUs (AMD EPYC), summing to 5.2 min.", "r²SCAN single point with band energies, 2 runs (40 atoms, 18 k-points, bands at 1 k-point): 19 to 20 s each on 4 vCPUs (AMD EPYC).", "HSE06 single point with band energies (40 atoms, 18 k-points, bands at 1 k-point): 36 s on 16 vCPUs (AMD EPYC).", "HSE06 single point, 3 runs (cell with vacuum): from 53 s (40 atoms, 6 k-points) to 2.1 min (80 atoms, 3 k-points) on 16 vCPUs (AMD EPYC), summing to 4.8 min.", "Together these used 19 vCPU-hours.", "These runs were for 3 cuts of its faces together."]}}